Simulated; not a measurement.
{"material": "C2/m CoGe(110) on Im-3m Nb(111)", "family": "joints between two conductors", "design": {"substrate": "Nb", "film": "CoGe", "fit": 1}, "method": "One abrupt interface between two stoichiometric slabs in vacuum, at 0 K, with the film strained to the substrate. Indices are on the axes of each space group's standard setting. Each crystal was relaxed beforehand in r²SCAN+rVV10 in VASP. The learned potential PET-MAD ranked its faces and endings, and with D3 chose the arrangement, and but for magnetic metals and some other magnets set the film's thinning and inner displacements and each slab's far face, which DFT holds as they are. r²SCAN+rVV10 in our DFT code (PAW, 480 eV, dipole correction) relaxed up to 6 Å on each side of the interface, and the same atoms of each slab alone, for up to three pairs of endings. The values are those of the pair with the highest work of separation less the cost of its two cuts, which is the potential's less what the bare slabs gain in DFT.", "check_against_measurements": {"summary": "The works were compared with published values for 30 pairs. The 6 pairs of solid elements, whose values rest on estimated surface energies, were 0.27 J/m² off (root mean square), but the 24 of a metal on a carbide, nitride or boride, mostly measured as liquid drops and then raised by 28% (the median by which the solid metals' calculated surface energies exceed their liquids' measured surface tensions), were 1.3 J/m² too high on average, and their differences hardly beat predicting none (1.15 against 1.26 J/m²). The work functions of 41 faces, nearly all of elements, were 0.31 eV off, and 0.11 eV too low on average. Works between other compounds, and the distance, are unchecked. About a fifth of the library was added after this comparison: most of its magnets, ordered alloys and semimetals, every crystal of over 24 atoms, and those with Pr, Nd or a noble gas.", "properties": {"work of separation": {"bar": "missed, with an error in a change of 1.18 J/m², against a bar of 0.45 and 1.44 for predicting no change", "least_change_taken_as_resolved": "1.45 J/m²"}, "contact potential": {"bar": "missed, with an error in a change of 0.41 eV, against a bar of 0.30 and 0.82 for predicting no change", "least_change_taken_as_resolved": "0.45 eV"}}}, "warnings": ["Nothing tests how far the two crystals would react in time, or whether this interface could be grown. Other faces, endings or oxygen contents can give very different values."], "caution": "Some of these results are doubtful; see the notes after them.", "substrate": {"formula": "Nb", "space_group": "Im-3m", "lattice_lengths_A": [3.294, 3.294, 3.294], "face": "(111)", "cells_in_the_ending": 1, "outer_planes_before_relaxing": "Nb, Nb at 1.0 Å, Nb at 1.9 Å, Nb at 2.9 Å", "bare_work_function_eV": 3.92}, "film": {"formula": "CoGe", "space_group": "C2/m", "lattice_lengths_A": [11.555, 3.704, 4.861], "face": "(110)", "cells_in_the_ending": 1, "outer_planes_before_relaxing": "Ge, CoGe at 0.8 Å, Co₂ at 1.5 Å, CoGe at 2.2 Å", "on_the_relaxed_bare_face": "each element's outermost atom lies at a depth of 0.0 Å for Ge and 0.7 Å for Co", "note": "The lattice lengths are the unstrained crystal's, and the bare levels the strained film's.", "bare_work_function_eV": 4.96}, "fit": "2 cells of CoGe(110) on 3 of Nb(111), with [001] along [10-1], in 56.4 Å² and 103 atoms; the film is strained by +1.8% and −4.9% in the plane and +1.6% along its normal", "values": {"work_of_separation_J_per_m2": 4.28, "shortest_distance_across_A": 2.46, "contact_potential_eV": 1.04}, "standard_errors": {"work_of_separation_J_per_m2": 0.03, "contact_potential_eV": 0.02, "shortest_distance_across_A": 0.11}, "definitions": {"work_of_separation_J_per_m2": "The energy to part the interface into two relaxed slabs, with the film still strained.", "shortest_distance_across_A": "The shortest distance between an atom of the substrate and one of the film.", "contact_potential_eV": "The film's work function less the substrate's, on the bare faces that join.", "standard_errors": "Rough allowances for tied endings, a field in a slab, charge in r²SCAN's bands or a semimetal's gap on the k-mesh. They aren't statistical, and leave out the method's own error."}, "search": ["the learned potential PET-MAD, with D3's dispersion, relaxed 48 placings of 3 pairs of endings, and has a work of separation of 4.63 J/m² for this one", "CoGe ends, before relaxing and in one cell of its face, in Ge, CoGe at 0.8 Å, Co₂ at 1.5 Å, CoGe at 2.2 Å"], "other_endings": ["in the same DFT with CoGe ending in CoGe, Co₂ at 0.7 Å, CoGe at 1.4 Å, Ge at 2.2 Å, which ranks 0.09 J/m² behind: contact potential +1.00 eV and work of separation 4.22 J/m², with a bare work function of 4.92 eV for CoGe and Co–Nb nearest across (its joined cell's furthest atom, of Ge, moved 1.15 Å)", "in the same DFT with CoGe ending in Ge, Ge at 0.5 Å, CoGe at 1.3 Å, Co₂ at 2.0 Å, which ranks 0.34 J/m² behind: contact potential +1.03 eV and work of separation 3.96 J/m², with a bare work function of 4.95 eV for CoGe and Ge–Nb nearest across (its joined cell's furthest atom, of Ge, moved 0.76 Å)", "another pair of endings ties with the first, in this ranking or in the potential's alone, so its values could have come first"], "bonding": "shortest distance across 2.46 Å (Co–Nb, the film's atom first); contacts within 1.17 times their covalent radii and 0.7 Å of both atoms' shortest: Co–Nb 28.4 per nm² at 2.46–3.11 Å, Ge–Nb 28.4 per nm² at 2.51–3.06 Å", "structure": {"cell_A": [[4.659, 0.0, 0.0], [-2.329, 12.104, 0.0], [0.0, 0.0, 40.32]], "symbols": "Nb Nb Nb Nb Nb Nb Nb Nb Nb Nb Nb Nb Nb Nb Nb Nb Nb Nb Nb Nb Nb Nb Nb Nb Nb Nb Nb Nb Nb Nb Nb Nb Nb Nb Nb Nb Nb Nb Nb Ge Co Ge Co Co Ge Co Ge Ge Co Ge Co Co Ge Co Ge Ge Co Ge Co Co Ge Co Ge Ge Co Ge Co Co Ge Co Ge Ge Co Ge Co Co Ge Co Ge Ge Co Ge Co Co Ge Co Ge Ge Co Ge Co Co Ge Co Ge Ge Co Ge Co Co Ge Co Ge", "substrate_atoms": 39, "positions_from_the_learned_potential_A": [[4.66, 0.0, 7.44], [2.33, 1.35, 8.13], [0.0, 2.69, 8.94], [4.66, 0.0, 10.0], [2.33, 1.35, 10.92], [-0.0, 2.69, 11.88], [0.0, 0.0, 12.82], [2.33, 1.29, 13.74], [-0.04, 2.64, 14.67], [-2.28, 12.01, 15.75], [2.33, 1.29, 16.6], [-0.18, 2.66, 17.5], [0.2, 0.02, 18.57], [2.33, 4.04, 7.44], [0.0, 5.38, 8.13], [2.33, 6.72, 8.94], [2.33, 4.04, 10.0], [-0.0, 5.38, 10.92], [2.33, 6.72, 11.88], [2.33, 4.03, 12.82], [-0.02, 5.41, 13.66], [2.32, 6.81, 14.7], [2.25, 4.02, 15.55], [-0.05, 5.42, 16.33], [2.36, 6.69, 17.55], [2.03, 3.96, 18.22], [-0.0, 8.07, 7.44], [2.33, 9.41, 8.13], [0.0, 10.76, 8.94], [-0.0, 8.07, 10.0], [2.33, 9.41, 10.92], [-0.0, 10.76, 11.88], [0.0, 8.07, 12.82], [2.36, 9.43, 13.84], [0.05, 10.71, 14.87], [0.06, 8.14, 15.82], [2.44, 9.39, 16.97], [0.16, 10.69, 17.91], [0.22, 7.78, 18.87], [3.6, 0.57, 32.88], [1.52, 4.46, 32.15], [-0.79, 4.18, 32.3], [0.36, 2.22, 31.62], [2.66, 2.29, 31.57], [1.58, 0.24, 30.92], [3.92, 0.14, 30.61], [1.5, 3.62, 30.01], [3.84, 2.14, 29.55], [1.4, 5.54, 28.61], [-0.92, 5.43, 28.58], [0.32, 3.4, 27.96], [2.64, 3.4, 27.96], [1.57, 1.39, 27.3], [3.9, 1.27, 27.26], [1.47, 4.76, 26.43], [3.79, 3.22, 25.93], [2.53, 0.66, 25.09], [0.2, 0.54, 25.05], [0.3, 4.57, 24.43], [2.62, 4.61, 24.36], [1.55, 2.55, 23.8], [3.88, 2.43, 23.71], [0.27, 11.96, 22.88], [3.8, 4.41, 22.4], [2.47, 1.8, 21.6], [0.15, 1.58, 21.6], [-0.98, 11.76, 20.81], [1.33, 11.78, 20.72], [1.66, 3.88, 20.8], [3.97, 3.36, 20.24], [2.58, 1.35, 19.26], [2.43, 6.63, 32.88], [0.36, 10.51, 32.15], [-1.96, 10.23, 32.3], [-0.81, 8.27, 31.62], [1.5, 8.34, 31.57], [0.42, 6.29, 30.92], [2.76, 6.19, 30.61], [0.34, 9.67, 30.01], [2.67, 8.19, 29.55], [0.23, 11.59, 28.61], [-2.08, 11.48, 28.58], [-0.84, 9.45, 27.96], [1.48, 9.45, 27.96], [0.41, 7.44, 27.3], [2.74, 7.32, 27.26], [0.31, 10.81, 26.43], [2.63, 9.28, 25.93], [1.37, 6.71, 25.09], [-0.97, 6.59, 25.05], [-0.9, 10.62, 24.37], [1.45, 10.61, 24.38], [0.35, 8.62, 23.75], [2.69, 8.44, 23.64], [1.52, 6.05, 22.87], [2.48, 10.33, 22.24], [1.29, 8.03, 21.47], [-1.06, 7.63, 21.5], [0.28, 5.77, 20.95], [2.46, 6.25, 19.96], [0.19, 9.81, 20.43], [2.5, 9.69, 19.57], [-0.34, 5.18, 18.82]], "relaxed_positions_A": [[4.66, 0.0, 7.44], [2.33, 1.35, 8.13], [0.0, 2.69, 8.94], [4.66, 0.0, 10.0], [2.33, 1.35, 10.92], [-0.0, 2.69, 11.88], [0.0, 0.0, 12.82], [2.33, 1.31, 13.73], [-0.02, 2.67, 14.64], [-2.28, 12.05, 15.72], [2.34, 1.33, 16.6], [-0.12, 2.7, 17.46], [0.2, 0.02, 18.56], [2.33, 4.04, 7.44], [0.0, 5.38, 8.13], [2.33, 6.72, 8.94], [2.33, 4.04, 10.0], [-0.0, 5.38, 10.92], [2.33, 6.72, 11.88], [2.33, 4.03, 12.82], [-0.01, 5.44, 13.67], [2.32, 6.87, 14.72], [2.27, 4.07, 15.51], [-0.05, 5.49, 16.36], [2.34, 6.72, 17.59], [2.1, 3.98, 18.15], [-0.0, 8.07, 7.44], [2.33, 9.41, 8.13], [0.0, 10.76, 8.94], [-0.0, 8.07, 10.0], [2.33, 9.41, 10.92], [-0.0, 10.76, 11.88], [0.0, 8.07, 12.82], [2.35, 9.45, 13.81], [0.05, 10.75, 14.85], [0.03, 8.19, 15.8], [2.41, 9.43, 16.93], [0.14, 10.75, 17.89], [0.19, 7.82, 18.85], [3.59, 0.59, 32.9], [1.51, 4.48, 32.17], [-0.8, 4.19, 32.32], [0.35, 2.23, 31.63], [2.65, 2.3, 31.59], [1.57, 0.26, 30.94], [3.91, 0.15, 30.63], [1.49, 3.64, 30.03], [3.82, 2.16, 29.56], [1.38, 5.55, 28.63], [-0.93, 5.44, 28.6], [0.31, 3.42, 27.98], [2.63, 3.41, 27.98], [1.56, 1.4, 27.32], [3.89, 1.28, 27.28], [1.46, 4.77, 26.45], [3.78, 3.24, 25.94], [2.52, 0.68, 25.11], [0.19, 0.55, 25.07], [0.29, 4.59, 24.44], [2.61, 4.62, 24.39], [1.53, 2.58, 23.81], [3.86, 2.45, 23.73], [0.25, 11.96, 22.89], [3.76, 4.46, 22.41], [2.45, 1.8, 21.62], [0.13, 1.62, 21.59], [-0.99, 11.77, 20.8], [1.33, 11.83, 20.73], [1.59, 3.86, 20.73], [3.91, 3.43, 20.27], [2.59, 1.39, 19.25], [2.42, 6.64, 32.9], [0.35, 10.53, 32.17], [-1.97, 10.24, 32.32], [-0.82, 8.28, 31.63], [1.49, 8.36, 31.59], [0.4, 6.31, 30.94], [2.75, 6.2, 30.63], [0.33, 9.69, 30.03], [2.66, 8.21, 29.56], [0.22, 11.6, 28.63], [-2.09, 11.49, 28.6], [-0.86, 9.47, 27.98], [1.47, 9.46, 27.98], [0.4, 7.46, 27.32], [2.73, 7.33, 27.28], [0.3, 10.82, 26.45], [2.62, 9.29, 25.94], [1.36, 6.73, 25.11], [-0.98, 6.61, 25.07], [-0.92, 10.63, 24.38], [1.44, 10.63, 24.39], [0.34, 8.64, 23.76], [2.68, 8.46, 23.67], [1.52, 6.07, 22.87], [2.47, 10.35, 22.24], [1.29, 8.06, 21.46], [-1.06, 7.68, 21.49], [0.26, 5.79, 20.98], [2.47, 6.23, 20.0], [0.2, 9.85, 20.43], [2.5, 9.73, 19.59], [-0.29, 5.21, 18.84]], "largest_force_eV_per_A": 0.053}, "notes_on_the_results": {"warnings": ["The joined cell has rearranged, moving an atom of Ge in CoGe by 2.5 Å, and another search could end elsewhere."]}, "run_times": ["structure search with the learned potential PET-MAD and D3 (103 atoms): 320 s on 16 vCPUs (AMD EPYC).", "r²SCAN+rVV10 relaxation of a slab in our DFT code, 7 runs (39 to 103 atoms): 44 to 380 s each on 16 vCPUs (AMD EPYC).", "r²SCAN+rVV10 single point of a slab in our DFT code, 2 runs (103 atoms): 186 to 235 s each on 60 vCPUs (AMD EPYC, Intel Xeon).", "r²SCAN+rVV10 single point of a slab in our DFT code, 5 runs (39 to 103 atoms): 69 to 438 s each on 16 vCPUs (AMD EPYC, Intel Xeon)."]}